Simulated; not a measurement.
{"material": "amorphous Nb₀.₇Ti₀.₃O₁.₄₃N₀.₆₁ on Si", "family": "amorphous insulators on silicon, germanium and other cubic channels", "design": {"channel": "Si", "host": "Nb", "guest": "Ti", "share": 0.3, "nitrogen": 0.3}, "what": "one cell of amorphous Nb₀.₇Ti₀.₃O₁.₄₃N₀.₆₁", "formula": "Nb24Ti10N20O50", "method": "Quenched from the melt with the learned potential PET-MAD, which also gave the vibrations, and relaxed with its cell in r²SCAN (our DFT code). The gap with vibrations is from one snapshot, so its difference from the gap at rest is noisy. A gap is at Γ. It passes over one filled level for every 20 anions, and up to as many empty ones that are spread over fewer than ten atoms. The optical permittivity is from r²SCAN in VASP.", "check_against_measurements": {"summary": "This method failed its check, against internal photoemission from one group on 12 channels and photoemission from seven groups on silicon. Between channels, a change in the insulator's conduction edge over the channel's valence edge was 0.68 eV off (root mean square), where 0.5 was allowed and predicting no change gives 0.70. A change of insulator was 0.69 eV off for electrons, against 0.64, and 0.87 for holes, against 0.92. Without silica, both were about twice as far off as predicting no change. Against internal photoemission, the conduction edges of insulators other than silica lay 0.5 eV too low on silicon, on average, and 0.5 eV too high on germanium. Barriers for holes were 0.7 eV too high on average, and Al₂O₃'s and HfO₂'s on silicon 0.9 to 2.3 eV too high. Nine of the alloy channels weren't compared, SiGe among them. The channel's gap, which the barrier for electrons subtracts, is unchecked, as are the density, the permittivity and the bonds.", "properties": {}}, "caveats": ["By our own rule, a cell is partly crystallised if its cations' strongest Bragg peak is over half a perfect crystal's. Glassy ones have 0.15 to 0.4 of it, and some lie between.", "The hybrid's gaps of these glasses can miss those of real films by about 2 eV either way. Silica's is 9.9 eV against a measured 8.9 (Afanas'ev and Stesmans, 2000)."], "quench_ps": 14.1, "partly_crystallised": false, "density_g_cm3": 4.422, "optical_permittivity_zz": 6.112, "gap_ev": {"r2scan": 2.5, "hse06": 3.335, "dielectric_dependent_pbe0": 3.418, "dielectric_dependent_pbe0_with_vibrations": 3.088}, "cations": {"Nb": {"anions_around": 5.708, "median_bond_angstrom": 1.997}, "Ti": {"anions_around": 5.4, "median_bond_angstrom": 1.942}}, "largest_force_left_ev_angstrom": 0.193, "structure_from_learned_potential": {"lattice_angstrom": [[11.277, 0.0, 0.0], [0.0, 11.277, 0.0], [0.0, 0.0, 11.277]], "sites_fractional": [["O", 0.752, 0.7066, 0.6011], ["Nb", 0.3624, 0.7068, 0.5754], ["Nb", 0.2428, 0.1007, 0.6196], ["Nb", 0.821, 0.8935, 0.1118], ["O", 0.6739, 0.94, 0.558], ["O", 0.1593, 0.3833, 0.511], ["O", 0.3059, 0.8426, 0.5135], ["Nb", 0.9185, 0.1356, 0.1559], ["Nb", 0.857, 0.5984, 0.1472], ["Ti", 0.5824, 0.54, 0.1186], ["O", 0.5614, 0.2209, 0.5339], ["N", 0.2413, 0.3476, 0.27], ["Nb", 0.195, 0.8481, 0.8312], ["Ti", 0.8454, 0.7075, 0.4467], ["O", 0.5024, 0.7118, 0.1091], ["O", 0.4258, 0.2966, 0.953], ["O", 0.5714, 0.1561, 0.1936], ["O", 0.3971, 0.1948, 0.3417], ["Nb", 0.8275, 0.4773, 0.5826], ["O", 0.9335, 0.5985, 0.5388], ["Ti", 0.0301, 0.2875, 0.5399], ["Nb", 0.5637, 0.7757, 0.2669], ["O", 0.0488, 0.576, 0.1117], ["O", 0.0696, 0.2018, 0.3853], ["N", 0.3636, 0.8415, 0.9165], ["O", 0.1948, 0.0149, 0.239], ["O", 0.0339, 0.7919, 0.8235], ["O", 0.5365, 0.3402, 0.7634], ["O", 0.611, 0.4945, 0.9559], ["Nb", 0.4484, 0.7142, 0.8262], ["N", 0.7869, 0.5034, 0.7624], ["O", 0.2874, 0.4319, 0.766], ["Ti", 0.3453, 0.743, 0.0542], ["N", 0.6406, 0.4685, 0.5969], ["O", 0.6969, 0.7791, 0.3804], ["N", 0.8674, 0.0453, 0.0155], ["N", 0.6624, 0.9234, 0.2175], ["Nb", 0.8012, 0.3772, 0.3027], ["O", 0.3494, 0.2341, 0.6598], ["O", 0.503, 0.6657, 0.4922], ["N", 0.2402, 0.7823, 0.1838], ["O", 0.8819, 0.8635, 0.4525], ["Nb", 0.9285, 0.4296, 0.83], ["O", 0.216, 0.9528, 0.7084], ["O", 0.9493, 0.4409, 0.2515], ["N", 0.9669, 0.7863, 0.088], ["Nb", 0.3564, 0.3248, 0.0922], ["O", 0.1671, 0.5545, 0.2962], ["O", 0.0563, 0.2475, 0.1497], ["Nb", 0.7543, 0.0457, 0.8724], ["O", 0.8653, 0.3372, 0.4667], ["N", 0.0976, 0.1658, 0.627], ["Ti", 0.3001, 0.0313, 0.0045], ["N", 0.6026, 0.1179, 0.9371], ["O", 0.1221, 0.7991, 0.3785], ["N", 0.4291, 0.8531, 0.318], ["O", 0.7423, 0.7179, 0.1345], ["N", 0.7589, 0.9034, 0.7886], ["N", 0.8047, 0.2351, 0.2169], ["Nb", 0.2653, 0.8952, 0.3476], ["N", 0.2558, 0.0584, 0.4535], ["N", 0.8802, 0.9917, 0.2445], ["O", 0.4617, 0.5641, 0.7135], ["O", 0.2831, 0.71, 0.7382], ["O", 0.6838, 0.9193, 0.9994], ["Nb", 0.0114, 0.6903, 0.9589], ["Nb", 0.2143, 0.1637, 0.3175], ["Nb", 0.62, 0.5035, 0.7887], ["Ti", 0.7573, 0.9418, 0.3754], ["N", 0.9559, 0.3789, 0.6686], ["O", 0.9075, 0.3081, 0.9254], ["Nb", 0.1037, 0.7041, 0.2431], ["Ti", 0.6474, 0.1006, 0.6057], ["O", 0.4881, 0.8115, 0.6815], ["Nb", 0.5699, 0.5114, 0.4537], ["O", 0.8779, 0.5826, 0.9691], ["Nb", 0.1098, 0.4083, 0.1798], ["O", 0.9229, 0.6753, 0.2947], ["N", 0.7356, 0.4821, 0.1682], ["O", 0.3491, 0.0993, 0.8727], ["Nb", 0.5765, 0.0262, 0.0931], ["O", 0.1867, 0.6968, 0.9619], ["O", 0.618, 0.6872, 0.8194], ["Nb", 0.6674, 0.8185, 0.679], ["N", 0.3824, 0.6044, 0.9481], ["O", 0.5653, 0.5989, 0.2845], ["O", 0.0723, 0.5326, 0.8583], ["O", 0.528, 0.0752, 0.7075], ["O", 0.4761, 0.4253, 0.1562], ["O", 0.7553, 0.1384, 0.7241], ["Ti", 0.2594, 0.4586, 0.4179], ["O", 0.2969, 0.1656, 0.1077], ["O", 0.7566, 0.5353, 0.4153], ["O", 0.683, 0.0911, 0.4069], ["Nb", 0.5573, 0.2067, 0.3651], ["Ti", 0.4899, 0.1808, 0.8315], ["Nb", 0.2417, 0.5181, 0.8946], ["N", 0.4148, 0.428, 0.486], ["N", 0.2183, 0.4162, 0.0361], ["O", 0.4249, 0.9637, 0.0953], ["O", 0.26, 0.6045, 0.5031], ["O", 0.6214, 0.3611, 0.348], ["O", 0.1627, 0.9621, 0.9538], ["Ti", 0.4128, 0.3833, 0.6555]]}, "structure_after_r2scan": {"lattice_angstrom": [[11.385, -0.079, 0.277], [-0.079, 11.076, -0.381], [0.277, -0.381, 11.302]], "sites_fractional": [["O", 0.7303, 0.7723, 0.6543], ["Nb", 0.3465, 0.7586, 0.5402], ["Nb", 0.2072, 0.0699, 0.5823], ["Nb", 0.8381, 0.8744, 0.1336], ["O", 0.7418, 0.9917, 0.5697], ["O", 0.149, 0.3786, 0.4965], ["O", 0.2371, 0.8828, 0.5144], ["Nb", 0.94, 0.1206, 0.2212], ["Nb", 0.8662, 0.5821, 0.14], ["Ti", 0.5967, 0.5498, 0.1257], ["O", 0.5106, 0.2099, 0.5293], ["N", 0.2424, 0.3521, 0.2552], ["Nb", 0.1833, 0.8523, 0.8293], ["Ti", 0.7973, 0.7026, 0.5145], ["O", 0.5105, 0.7087, 0.1323], ["O", 0.4759, 0.2958, 0.9768], ["O", 0.5748, 0.1291, 0.1943], ["O", 0.3898, 0.2084, 0.3186], ["Nb", 0.7955, 0.4387, 0.589], ["O", 0.8763, 0.5899, 0.5968], ["Ti", 0.0199, 0.2799, 0.5197], ["Nb", 0.5556, 0.7743, 0.2954], ["O", 0.0553, 0.5593, 0.0892], ["O", 0.0561, 0.1832, 0.3465], ["N", 0.3423, 0.8465, 0.9173], ["O", 0.2138, 0.0013, 0.192], ["O", 0.0199, 0.7899, 0.8262], ["O", 0.5242, 0.3107, 0.7608], ["O", 0.6078, 0.5116, 0.9639], ["Nb", 0.4541, 0.7732, 0.7881], ["N", 0.7622, 0.449, 0.7741], ["O", 0.3283, 0.4415, 0.7458], ["Ti", 0.3717, 0.7452, 0.0558], ["N", 0.6104, 0.4629, 0.6072], ["O", 0.6711, 0.7871, 0.4211], ["N", 0.9126, 0.0327, 0.0674], ["N", 0.6606, 0.9051, 0.2272], ["Nb", 0.7958, 0.3794, 0.2989], ["O", 0.3014, 0.2083, 0.6336], ["O", 0.4853, 0.6538, 0.5204], ["N", 0.2441, 0.7593, 0.1689], ["O", 0.8755, 0.8291, 0.469], ["Nb", 0.9163, 0.398, 0.8234], ["O", 0.1932, 0.9697, 0.7221], ["O", 0.9417, 0.4229, 0.2135], ["N", 0.9732, 0.7622, 0.0847], ["Nb", 0.3682, 0.3373, 0.0975], ["O", 0.1439, 0.5473, 0.2885], ["O", 0.0751, 0.2328, 0.1367], ["Nb", 0.8203, 0.0918, 0.9386], ["O", 0.8898, 0.3559, 0.4454], ["N", 0.0637, 0.1341, 0.5787], ["Ti", 0.3069, 0.007, 0.0183], ["N", 0.6506, 0.1167, 0.9678], ["O", 0.1021, 0.8182, 0.3486], ["N", 0.4069, 0.8272, 0.3655], ["O", 0.7443, 0.6981, 0.1323], ["N", 0.8331, 0.9887, 0.8013], ["N", 0.8092, 0.2158, 0.2448], ["Nb", 0.2503, 0.8973, 0.3277], ["N", 0.2473, 0.0649, 0.4047], ["N", 0.8817, 0.9658, 0.2821], ["O", 0.5404, 0.629, 0.7685], ["O", 0.2865, 0.7396, 0.71], ["O", 0.7344, 0.9134, 0.0104], ["Nb", 0.0106, 0.6656, 0.9337], ["Nb", 0.2207, 0.1659, 0.2735], ["Nb", 0.5974, 0.4715, 0.798], ["Ti", 0.7599, 0.9306, 0.4051], ["N", 0.9524, 0.3605, 0.6644], ["O", 0.8884, 0.2498, 0.8986], ["Nb", 0.0935, 0.6935, 0.2254], ["Ti", 0.6489, 0.1373, 0.5783], ["O", 0.4653, 0.8532, 0.6457], ["Nb", 0.5505, 0.5078, 0.4627], ["O", 0.8759, 0.5561, 0.9542], ["Nb", 0.1117, 0.4002, 0.16], ["O", 0.9216, 0.6544, 0.282], ["N", 0.7334, 0.4686, 0.1701], ["O", 0.4033, 0.079, 0.9044], ["Nb", 0.5949, 0.9903, 0.0936], ["O", 0.1769, 0.6791, 0.9148], ["O", 0.5805, 0.8698, 0.8457], ["Nb", 0.7007, 0.9266, 0.7286], ["N", 0.3789, 0.6074, 0.9449], ["O", 0.574, 0.604, 0.3069], ["O", 0.0664, 0.4936, 0.8531], ["O", 0.5962, 0.0784, 0.7253], ["O", 0.4704, 0.452, 0.168], ["O", 0.7465, 0.2564, 0.592], ["Ti", 0.2497, 0.464, 0.4118], ["O", 0.3183, 0.1683, 0.1083], ["O", 0.7419, 0.5245, 0.4352], ["O", 0.6497, 0.0769, 0.408], ["Nb", 0.5431, 0.1981, 0.3528], ["Ti", 0.5297, 0.1678, 0.8696], ["Nb", 0.2559, 0.5137, 0.8861], ["N", 0.3963, 0.4187, 0.4813], ["N", 0.236, 0.4068, 0.0232], ["O", 0.4387, 0.9263, 0.1006], ["O", 0.2618, 0.6254, 0.4785], ["O", 0.6172, 0.3504, 0.3507], ["O", 0.1642, 0.9745, 0.9575], ["Ti", 0.4067, 0.3316, 0.627]]}, "run_times": ["r²SCAN and HSE06 on the channel's crystal in our DFT code (8 atoms): 26 s on 16 vCPUs (Intel Xeon).", "melt, quench and vibrations of the glass with PET-MAD, 6 runs (104 atoms): 1,913 to 2,524 s each on 4 vCPUs (AMD EPYC).", "r²SCAN relaxation of the glass in our DFT code, 6 runs (104 atoms): 261 to 782 s each on 16 vCPUs (AMD EPYC, Intel Xeon).", "levels of the glass in our DFT code, once with HSE06 and twice with dielectric-dependent PBE0, 6 runs (104 atoms): 285 to 558 s each on 16 vCPUs (AMD EPYC, Intel Xeon).", "melt and quench of the insulator on the channel with PET-MAD, 10 runs (224 atoms): 581 to 1,327 s each on 16 vCPUs (AMD EPYC, Intel Xeon).", "r²SCAN relaxation of the stack in our DFT code, 10 runs (224 atoms): 144 to 467 s each on 16 vCPUs (AMD EPYC, Intel Xeon)."]}